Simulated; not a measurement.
{"formula": "CaGeWO6", "space_group": "P-31c", "property": "spin–orbit splittings at the band edges", "method": {"name": "r²SCAN with spin–orbit coupling", "program": "dft", "known_error": "In our tests on 11 semiconductors with no atom heavier than tellurium, r²SCAN's split-off energies were typically 5% under the measured ones (in Carrier and Wei, arXiv:cond-mat/0403409), while its gaps are usually too narrow, and its spin splittings have had only one test against measurement (Sakano et al., arXiv:1205.3005)."}, "notes": ["The bands, and so the gap, were made self-consistent with spin–orbit coupling, with no atom moved.", "The crystal has an inversion, which with time reversal keeps every level twofold, so no band's spins are split.", "Coordinates of k are in the reciprocal axes of the conventional cell.", "The remaining notes are on the crystal's structure and ground state.", "In a wide-gap oxide of Ti, V, Nb, Ta, Mo or W, the gap in r²SCAN is typically 0 to 15% below the measured edge of absorption, by our tests."], "values": {"r²SCAN_gap_without_the_coupling_eV": 3.1, "r²SCAN_gap_with_the_coupling_eV": 3.08, "valence_top_at": "near k = (0.33, 0, 0)", "conduction_bottom_at": "Γ", "valence_spin_splitting_meV": 0, "valence_spin_splitting_coefficient_α_eV_Å": 0, "conduction_spin_splitting_meV": 0, "conduction_spin_splitting_coefficient_α_eV_Å": 0}, "structure": {"cell": {"a": 5.062, "c": 10.021}, "sites": [["Ca", "2b", 0, 0, 0], ["Ge", "2c", "1/3", "2/3", 0.25], ["W", "2d", "2/3", "1/3", 0.25], ["O", "12i", 0.004, 0.3786, 0.1448]], "relaxed_in": "r²SCAN", "starting_structure": "a calculated one from the Alexandria database"}, "ground_state": {"method": "r²SCAN", "program": "dft", "energy_above_hull_meV_per_atom": 92, "magnetic_order": "none"}, "notes_on_the_results": {"notes": ["Without the coupling, neither edge is a threefold level that lies clear of the other bands, so no split-off energy is given."]}, "run_times": {"this_property": ["r²SCAN+SOC single point with band energies (18 atoms, 48 k-points, with a search for the band edges over many further k-points): 13 s on 16 vCPUs (AMD EPYC)."]}}